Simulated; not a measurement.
{"formula": "BaAuGa2Si", "space_group": "Imm2", "property": "Bader charges", "method": {"name": "r²SCAN, with Bader's analysis of the density", "program": "our DFT code", "known_error": "In our tests on over 100 crystals, our DFT code's and VASP's mean charges of an element differed by 0.01 e in the median, and by about 0.3 e at most, in perchlorates, where our DFT code's match a calculation with all the electrons."}, "notes": ["Sites are numbered by element in the order of the structure's list, and are given only where an element's atoms differ by 0.05 e or more.", "A Bader charge is not an oxidation state: in a salt it's usually smaller, and in an alloy it also counts how the atoms share the space.", "Our own script averages the atoms' charges, and gives any maximum of the density on a bond between two like atoms of a non-metal or metalloid to those atoms.", "Electrons between the atoms, as in an electride, count as an atom's unless the density has a maximum there.", "The values leave out spin–orbit coupling."], "values": {"mean_charges_e": {"Ba": 1.24, "Au": -0.94, "Ga": 0.0, "Si": -0.3}, "charges_of_unlike_sites_e": {"Ga1": -0.03, "Ga2": 0.02}, "mean_basin_volumes_Å3": {"Ba": 24.9, "Au": 25.5, "Ga": 18.9, "Si": 20.8}}, "structure": {"cell": {"a": 4.534, "b": 4.514, "c": 10.657}, "sites": [["Ba", "2a", 0, 0, 0], ["Au", "2b", 0, 0.5, 0.2459], ["Ga", "2a", 0, 0, 0.384], ["Ga", "2b", 0, 0.5, 0.7543], ["Si", "2a", 0, 0, 0.6263]], "relaxed_in": "r²SCAN", "starting_structure": "a calculated one from the Alexandria database"}, "ground_state": {"method": "r²SCAN", "program": "our DFT code", "energy_above_hull_meV_per_atom": 57, "magnetic_order": "none"}, "run_times": {"this_property": ["Our DFT code, r²SCAN single point with Bader charges (5 atoms, 864 k-points): 33 s on 4 vCPUs (AMD EPYC)."]}}